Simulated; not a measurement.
{"material": "amorphous Si₆₈B₂₂Mg₁₀ oxide", "nominal_atomic_percent": {"B": 7.89, "Mg": 3.58, "O": 64.16, "Si": 24.37}, "how_its_cells_were_made": "The learned potential PET-MAD-S 1.6 cooled 6 melts of about 101 atoms (starting temperature 4300 to 4500 K) at 120 K/ps, with its pressure corrected to DFT's, to 45% of their starting temperature, and then to 300 K in a few ps. VASP, in r²SCAN+rVV10 without spin, then relaxed each glass's atoms and volume at 0 K. Springs kept the hot anions from pairing. So fast a quench leaves more disorder than a real glass has, and the composition may really crystallise or unmix.", "caution": "Some of these results are doubtful; see the notes after them.", "cell": "Number 6 of 6. One cell's values scatter about the glass's.", "atoms_in_the_cell": {"B": 8, "Mg": 4, "O": 66, "Si": 25}, "structure": {"method": "A learned potential's quench, last relaxed in r²SCAN+rVV10 by our DFT code.", "cubic_cell_side_angstrom": 11.623, "positions_angstrom": {"B": [[10.14, 1.44, 6.76], [5.37, 2.72, 8.55], [0.97, 9.65, 1.08], [6.71, 0.72, 7.9], [3.51, 0.1, 8.43], [7.37, 7.88, 3.79], [4.98, 0.47, 1.15], [8.02, 8.79, 5.79]], "Mg": [[3.25, 2.21, 6.43], [5.89, 10.56, 10.01], [4.66, 4.79, 6.67], [7.53, 5.01, 5.83]], "O": [[10.53, 8.13, 10.65], [2.79, 0.93, 7.85], [8.43, 9.9, 6.45], [5.86, 8.52, 8.47], [8.28, 8.68, 4.46], [10.63, 1.28, 5.48], [6.69, 0.82, 6.55], [10.5, 11.5, 3.18], [8.92, 10.85, 1.14], [6.04, 8.22, 3.79], [5.89, 4.75, 2.43], [1.13, 8.48, 0.4], [1.76, 6.23, 7.49], [2.84, 4.15, 6.22], [2.22, 7.86, 3.19], [5.45, 11.59, 0.11], [4.45, 0.94, 2.21], [4.28, 10.92, 9.03], [3.37, 7.73, 9.18], [11.3, 3.81, 1.63], [3.0, 5.13, 9.48], [11.59, 6.1, 0.38], [9.5, 9.65, 8.79], [3.58, 1.13, 4.86], [9.68, 0.34, 7.47], [10.03, 5.26, 7.9], [6.22, 10.78, 4.48], [3.9, 9.82, 3.75], [1.53, 6.12, 4.97], [10.64, 1.26, 0.96], [1.46, 5.48, 2.45], [7.38, 5.13, 7.75], [9.2, 8.29, 1.61], [11.46, 10.38, 0.91], [10.47, 6.16, 2.71], [8.14, 9.11, 10.87], [9.71, 2.35, 3.13], [8.73, 5.85, 0.82], [8.78, 4.69, 10.06], [7.84, 6.76, 3.17], [5.37, 6.18, 9.85], [4.87, 6.62, 7.01], [6.07, 1.72, 4.11], [1.96, 10.1, 1.92], [3.82, 5.85, 3.62], [4.11, 8.65, 1.47], [6.75, 4.43, 0.03], [4.29, 4.87, 0.18], [8.59, 7.13, 9.11], [7.36, 11.23, 8.51], [7.26, 7.78, 6.35], [6.16, 1.57, 8.8], [5.28, 8.71, 10.82], [4.08, 3.27, 3.43], [6.72, 9.31, 1.33], [5.08, 3.48, 9.66], [8.95, 3.22, 0.68], [0.24, 4.3, 6.35], [1.04, 6.95, 9.84], [5.02, 9.11, 6.06], [5.77, 4.7, 5.04], [10.09, 2.65, 7.35], [9.27, 4.38, 5.49], [8.36, 0.6, 4.55], [5.95, 6.83, 0.91], [4.9, 2.97, 7.34]], "Si": [[5.71, 7.92, 6.93], [1.59, 5.16, 6.27], [10.4, 11.4, 1.56], [8.35, 4.53, 11.59], [5.52, 8.36, 0.8], [4.9, 4.64, 3.69], [5.69, 5.23, 0.92], [4.94, 7.7, 9.53], [0.26, 7.42, 11.14], [8.29, 9.39, 0.86], [11.61, 5.38, 1.82], [8.79, 10.68, 7.8], [4.47, 1.74, 3.73], [3.04, 9.1, 2.59], [9.83, 1.05, 4.1], [9.08, 6.74, 2.11], [5.27, 9.49, 4.52], [6.82, 0.58, 4.95], [10.15, 2.68, 1.61], [4.44, 4.86, 10.18], [2.29, 6.51, 8.96], [9.2, 8.43, 9.81], [2.27, 6.3, 3.57], [8.62, 5.53, 8.67], [10.28, 4.18, 6.69]]}}, "density": {"method": "The volume that VASP's r²SCAN+rVV10 gave after the learned potential's quench.", "known_error": "It was 4% from the measured density (root mean square) in 45 oxide glasses and dense films.", "caution": "Some of these results are doubtful; see the notes after them.", "g_per_cm3": 2.05, "notes_on_the_results": {"caution": ["In this cell, 10% of the volume lies over 2.2 Å from any atom, where another cell of this glass has 2%. Such holes can put the density, the conductivity and the dielectric constants far under a dense film's."]}}, "thermal_conductivity": {"method": "Calculated by the harmonic theory of Allen and Feldman, in r²SCAN+rVV10 without spin, by our plane-wave PAW DFT code. That relaxed the cell's atoms again at its volume, to 0.003 eV/Å, and found its force constants by perturbation theory, at 500 eV and Γ. They were interpolated to 4×4×4 wavevectors, with the long-ranged forces of the Born charges. A mode's diffusivity sums its couplings to the others by the heat flux, and we gave that sum's delta function a Gaussian's standard deviation of 1.5 meV, which is four spacings of the lower half of the modes. The modes have Bose–Einstein statistics, and the structure is frozen at every temperature. Anharmonicity, the long free paths of sound waves, any electrons' heat and a film's interfaces are left out.", "known_error": "It usually reads low, and it failed its check on films. For about 55 bulk oxide glasses at room temperature, it gave a median 0.8 of the measured value, and 0.65 to 1.1 for eight in ten. About a quarter of those were measured as diffusivities, which we multiplied by our own heat capacities. For 19 oxide and nitride films the median was 0.8 too, but that range was 0.5 to 1.6, and it predicted the changes between one laboratory's films no better than assuming none. In–Zn and In–Ga–Zn oxides read 0.45 to 0.75, and no oxide of Hf or Zr could be checked. Other temperatures are nearly unchecked, and the cold values can be much lower still, as Si₃N₄'s was at 100 K.", "cautions": ["Some of these results are doubtful; see the notes after them."], "at_300_k_w_per_m_k": 0.836, "along_x_y_and_z_at_300_k_w_per_m_k": [0.708, 0.854, 0.946], "by_temperature_w_per_m_k": {"100 K": 0.442, "150 K": 0.598, "200 K": 0.705, "250 K": 0.78, "300 K": 0.836, "400 K": 0.912, "500 K": 0.959, "600 K": 0.99}, "notes_on_the_results": {"cautions": ["In this cell, some interpolated modes away from Γ are imaginary, and are left out."]}}, "dielectric_response": {"method": "Perturbation theory in r²SCAN+rVV10 by our DFT code, on a shifted 2×2×2 mesh, with the ions' part from the harmonic modes at Γ. One soft mode can dominate that part in a cell.", "known_error": "These weren't themselves checked against measurements. In 356 oxide cells both constants were a median 2% above those of a method in VASP, whose static constant erred by about 25% against measured oxides. That one was 1.6 to 1.8 times too high for five of nine films with much La or Zr, and only 0.4 to 0.6 of the four highest measured constants, those of Nb₂O₅, SrTa₂O₆, LaLuO₃ and a bismuth borate.", "electronic_dielectric_constant": 2.09, "static_dielectric_constant": 4.59, "mean_born_charges_e": {"B": 2.04, "Mg": 1.99, "O": -1.57, "Si": 3.18}}, "notes_on_the_results": {"caution": ["In this cell, as last relaxed in r²SCAN+rVV10 by our DFT code, boron has only two neighbours within 2 Å at 2 of 8 sites. The learned potential's fast quench often leaves such atoms, which a real glass needn't have. In r²SCAN+rVV10, cells with them typically have a harmonic mode at 1,800 to 2,100 cm⁻¹, which cells without them lack."]}, "run_times": ["r²SCAN+rVV10 relaxation, perturbation theory with a field and Allen–Feldman sums in our DFT code (103 atoms): 823 s on 16 vCPUs (AMD EPYC)."]}